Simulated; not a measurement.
{"formula": "LiCrP2S6", "space_group": "C2/c", "property": "band gap and magnetic moments under pressure", "method": {"name": "r²SCAN+rVV10, from cells of slightly less and more volume with the shape and atoms relaxed, at 0 K", "program": "dft", "known_error": "In our tests of r²SCAN on nine mostly stiff crystals without moments, the gap's dE/d ln V was on average 1.0 eV from the measured one and its dE/dP 7 meV per GPa, though a soft crystal's error per GPa can be many times that, and those tests say nothing of a magnet's slopes."}, "notes": ["Its molecules, chains or layers are only weakly bound to one another, so the modulus, and any slope per GPa, is rough.", "The remaining notes are on the crystal's structure and ground state.", "Without a U, the gap in r²SCAN+rVV10 of a compound with moments on an open d shell can be several times too narrow.", "r²SCAN+rVV10 can choose the wrong magnetic order, or give one to a crystal that really has none."], "values": {"gap_slope_with_pressure_meV_per_GPa": -64.8, "gap_slope_with_log_volume_eV": 1.36, "least_direct_gap_slope_with_log_volume_eV": 1.21, "log_moment_slope_with_log_volume": 0.08, "hydrostatic_bulk_modulus_GPa": 20.9}, "structure": {"cell": {"a": 6.778, "b": 10.339, "c": 11.69, "beta": 94.69}, "sites": [["Li", "4e", 0, 0.1508, 0.25], ["Cr", "4e", 0, 0.5126, 0.25], ["P", "8f", 0.1492, 0.1638, 0.7188], ["S", "8f", 0.149, 0.3309, 0.6274], ["S", "8f", 0.1559, 0.3453, 0.1396], ["S", "8f", 0.1947, 0.0043, 0.6241]], "relaxed_in": "r²SCAN+rVV10", "starting_structure": "a guess, made by putting other elements into another crystal's structure, and relaxing or resizing it with learned potentials"}, "ground_state": {"method": "r²SCAN+rVV10", "program": "dft", "energy_above_hull_meV_per_atom": 0, "band_gap_eV": 2.26, "magnetic_order": "antiferromagnetic"}, "notes_on_the_results": {"notes": ["With 2% less and more volume (steps of 0.02 in ln V), and the shape and atoms relaxed, in the same magnetic order, the pressure changes by +0.46 and −0.37 GPa, which is a bulk modulus of 20.9 GPa. Each 1% of volume changes a by 0.14%, b by 0.14% and c by 0.72%, and the angles too.", "The r²SCAN+rVV10 gap changes by −28 meV when squeezed and by +26 meV when stretched, so dE/d ln V is 1.36 eV and dE/dP is −64.8 meV per GPa.", "The least direct gap changes by −25 meV when squeezed and by +23 meV when stretched, so its dE/d ln V is 1.21 eV and its dE/dP is −57.7 meV per GPa.", "The integral of the spin density's size, which is 0.36 μB per atom, changes by −0.16% when squeezed and by +0.15% when stretched, so d ln m/d ln V is 0.08."]}, "run_times": {"this_property": ["r²SCAN+rVV10 relaxation in a fixed cell, 9 runs (40 atoms, 54 k-points, spin-polarised): from 1.8 min (3 steps) to 4.7 min (5 steps) on 16 vCPUs (Intel Xeon), summing to 31 min.", "r²SCAN+rVV10 single point with band energies, 3 runs (40 atoms, 54 k-points, spin-polarised): from 53 s (bands at 45 k-points) to 8.0 min (bands at 44 k-points) on 16 vCPUs, summing to 10 min.", "Together these used 11 vCPU-hours."]}}